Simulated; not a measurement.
{"formula": "RbNaBiF6", "space_group": "P-31c", "property": "orbital make-up of the electronic states", "method": {"name": "r²SCAN, with Löwdin's projections of the states", "program": "our DFT code", "known_error": "In our tests on 61 crystals, our DFT code and VASP agreed within 0.05 eV on a centre and 1 point on a share nine times in ten, but another choice of orbitals often changes a share by 10 to 60% of itself, and typically moves a centre by 0.1 eV, or by 0.3 for an early metal's d and 0.7 for a metal's p."}, "notes": ["Our DFT code projects the states on free atoms' orbitals, made orthogonal by Löwdin's method, and our own script averages over energy, so counts and shares are approximate.", "A shell's centre is the mean energy of the middle 80% of its filled states, over all its element's atoms, and its marks are the means around their 10% and 90% points. Its count includes its share of the bonds, so a formally empty shell has one too.", "What a shell has below the lowest energy that is counted, as in the 2s bands of N, O and F, is left out, so its count can be short.", "Energies are from the valence-band top, and states are counted down to −12 eV, or −17 for Rb 4p and Bi 6s. A shell may have gaps between its marks, so its centre is a mean and needn't be a level. Weight in a distant band can pull a mark far out, and the centre too.", "The shares of the highest filled and the lowest empty state are means over any states that are degenerate with them. Those within 0.3 eV can differ, since a flatter band nearby can outweigh that state.", "The rest of the states lies in shells that aren't named, such as most elements' outer s, or in no orbital, as between the atoms. Most metals' empty p shells aren't projected on, so their neighbours' counts and shares take in part of that weight.", "These states are calculated without spin–orbit coupling, which would split Bi 6p and Rb 4p.", "The remaining notes are on the crystal's structure and ground state.", "r²SCAN can choose the wrong magnetic order, or give one to a crystal that really has none."], "caution": "The crystal's structure or ground state is in some doubt; see the notes after the results.", "values": {"filled_shells": {"Rb 4p": {"electrons_per_atom": 6.0, "centre_eV": -8.4, "lower_mark_eV": -8.4, "upper_mark_eV": -8.3}, "Bi 6s": {"electrons_per_atom": 1.5, "centre_eV": -8.14, "lower_mark_eV": -9.8, "upper_mark_eV": 0.0}, "Bi 6p": {"electrons_per_atom": 0.9, "centre_eV": -4.8, "lower_mark_eV": -5.1, "upper_mark_eV": -4.4}, "F 2p": {"electrons_per_atom": 5.6, "centre_eV": -3.24, "lower_mark_eV": -4.8, "upper_mark_eV": -2.6}}, "shares_within_0.3_eV_of_the_valence_band_top_percent": {"F 2p": 64, "Bi 6s": 32, "the rest": 5}, "shares_within_0.3_eV_of_the_conduction_band_bottom_percent": {"F 2p": 63, "Bi 6s": 32, "the rest": 5}, "shares_of_the_highest_filled_state_percent": {"F 2p": 64, "Bi 6s": 33, "the rest": 3}, "shares_of_the_lowest_empty_state_percent": {"F 2p": 62, "Bi 6s": 29, "the rest": 9}}, "structure": {"cell": {"a": 5.962, "c": 11.751}, "sites": [["Rb", "2b", 0, 0, 0], ["Na", "2c", "1/3", "2/3", 0.25], ["Bi", "2d", "2/3", "1/3", 0.25], ["F", "12i", 0.0208, 0.384, 0.6493]], "relaxed_in": "r²SCAN", "starting_structure": "a calculated one from the Alexandria database"}, "ground_state": {"method": "r²SCAN", "program": "our DFT code", "energy_above_hull_meV_per_atom": 72, "magnetic_order": "antiferromagnetic"}, "notes_on_the_results": {"notes": ["The highest energy at which Rb 4p holds most of the states is −8.31 eV, and the next band begins 3.20 eV above that.", "The remaining notes are on the crystal's structure and ground state.", "Each spin is spread over several atoms or lies between them. The spin density's absolute value adds up to 1.11 μB per formula unit, and the moments within atomic spheres, without their signs, to 0.87. The state that counts as parallel spins has a net moment of 1.00 μB per formula unit.", "The ground state's band edges weren't searched for again with spin–orbit coupling, so its gap with that may be too wide.", "Where a spin is spread over several atoms, as here, the gap in r²SCAN was typically about half of HSE06's in our tests.", "By the formula's charges, its Bi has a partly filled s shell, so in the real crystal those ions may split into two valences, and have no moments. In our tests the lowest forms of BaBiO₃, SrBiO₃ and BiO₂ had two Bi sites and no moments."]}, "run_times": {"this_property": ["Our DFT code, r²SCAN single point with density of states (36 atoms, 45 k-points, 300-point k-mesh for the density of states, spin-polarised): 8.7 min on 16 vCPUs (Intel Xeon)."]}}